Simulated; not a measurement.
{"formula": "CsSbS2", "space_group": "P2_1/c", "property": "relaxed structure and ground state", "method": {"name": "MS2", "program": "VASP 6.6.1", "in_general": "The crystal is relaxed with density functional theory in VASP, a plane-wave PAW code, using MS2, a meta-GGA functional, with spin. DFT starts from a learned potential's guess (PET-MAD or PET-OMat) where that lies near the starting structure, and from the starting structure too where the guess goes far. A few collinear magnetic orders are tried wherever a moment survives, and the relaxation keeps the starting symmetry unless such an order lowers it. All this is at 0 K, for perfectly ordered crystals, without zero-point energy, spin–orbit coupling, a Hubbard U or long-range dispersion forces. VASP gives the energies, forces and stresses, and our own optimiser moves the atoms and the cell, with the stress corrected for the finite cutoff. In our tests, runs on one structure settled in states up to 0.17 eV per atom apart, and volumes were up to 8% too small."}, "caution": "Some of these results are doubtful; see the notes after them.", "structure": {"cell": {"a": 7.704, "b": 9.996, "c": 7.117, "beta": 102.26}, "sites": [["Cs", "4e", 0.1541, 0.0678, 0.2884], ["Sb", "4e", 0.405, 0.6659, 0.361], ["S", "4e", 0.1916, 0.7443, 0.5496], ["S", "4e", 0.3156, 0.0612, 0.8037]], "relaxed_in": "MS2", "starting_structure": "a measured one from the Crystallography Open Database", "before_relaxation": {"space_group": "P2_1/c", "cell": {"a": 7.715, "b": 9.784, "c": 7.059, "beta": 101.44}, "sites": [["Cs", "4e", 0.1556, 0.0738, 0.2877], ["Sb", "4e", 0.3987, 0.6651, 0.3505], ["S", "4e", 0.1885, 0.7451, 0.5447], ["S", "4e", 0.3118, 0.0662, 0.8022]]}}, "values": {"volume_Å3_per_atom": 33.47, "density_g_per_cm3": 3.95, "formation_energy_eV_per_atom": -0.815, "band_gap_eV": 2.18, "least_direct_gap_eV": 2.33, "magnetic_order": "none"}, "measured": ["Measured at an unlisted temperature: a = 7.715 Å, b = 9.784 Å, c = 7.059 Å and β = 101.44° (Doklady Akademii Nauk SSSR 251, 603, 1980; COD 1530125). The relaxed volume is 2.5% larger. In the measured cell, the relaxed fractional coordinates put every atom within 0.09 Å of its measured place."], "notes_on_the_results": {"notes": ["Relaxed CsSbS₂: space group P2_1/c, 16 atoms in the primitive cell, 33.47 Å³ per atom, 3.95 g/cm³", "Neighbours: Cs has 8 S at 3.59 to 3.91 Å and 1 Sb at 3.89 Å [1 more S at 4.46 Å]. Sb has 4 S (3 at 2.38 to 2.62 and 1 at 3.04 Å) [SbS₄, with angles of 86 to 174°]. S1 has 2 Sb at 2.46 and 2.62 Å (101° apart) and 4 Cs (1 at 3.59, 2 at 3.64 and 1 at 3.71 Å). S2 has 2 Sb at 2.38 and 3.04 Å (94° apart) and 4 Cs (1 at 3.61, 1 at 3.77 and 2 at 3.91 Å). The shortest Sb–Sb distance is 3.94 Å.", "Formation energy: −0.815 eV per atom, from bcc Cs (space group Im-3m), rhombohedral Sb (space group R-3m) and orthorhombic S₈ (space group Fddd).", "Magnetism: no moments survive from a start with parallel spins.", "Band gap (MS2): 2.18 eV, indirect, from a point near k = (0.05, 0, 0.33) to a point near k = (0.33, 0, 0). The least direct gap is 2.33 eV, at a point near k = (0.34, 0.27, 0.03). Here k is in the reciprocal axes of the conventional cell.", "With the PAW file Sb_sv_GW, MS2's forces can be rough on this run's grid, so the atoms' positions and the cell may be slightly off, and with them the gap and its edges' k-points."], "on_the_method": {"caveats": ["With the PAW file Sb_sv_GW, MS2's forces can be rough on this run's grid, so the atoms' positions and the cell may be slightly off, and with them the gap and its edges' k-points."]}}, "run_times": {"this_calculation": ["VASP, MS2 single point (16 atoms, 12 k-points, spin-polarised, light settings): 6.7 min on 4 vCPUs (AMD EPYC).", "VASP, MS2 single point (16 atoms, 40 k-points): 4.7 min on 16 vCPUs (Intel Xeon).", "The learned potential PET-OMat, finite-difference Hessian to precondition DFT's relaxation (16 atoms): 10 s on 4 vCPUs (AMD EPYC).", "VASP, MS2 relaxation (16 atoms, 12 k-points, 21 steps): 32 min on 16 vCPUs (AMD EPYC).", "VASP, MS2 single point with band energies (16 atoms, 20 k-points, bands at 162 k-points): 17 min on 16 vCPUs (AMD EPYC).", "Together these used 15 vCPU-hours."]}}